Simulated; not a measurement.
{"formula": "CeAl2AmO6", "space_group": "Imm2", "property": "band gap", "method": {"name": "HSE06, without phonons or spin–orbit coupling", "program": "our DFT code", "known_error": "We have no test on such magnets, and in our tests on four magnetic dioxides of actinides HSE06 missed the measured gap by 0.3 eV on average."}, "notes": ["The least direct gap is taken within one spin.", "With americium this gap may depend on the code: in our one test, of its diiodide, VASP's was 0.4 eV narrower than our DFT code's.", "HSE06 with spin–orbit coupling isn't set up here for magnets.", "Spin–orbit coupling, which is left out, splits a partly filled f shell, and may change this gap markedly.", "Coordinates of k are in the reciprocal axes of the conventional cell.", "The remaining notes are on the crystal's structure and ground state.", "One compound that might be among its lowest competing phases, Ce₅Am₁₁O₂₄ (structure by analogy, space group P1, with 40 atoms in its primitive cell), went uncalculated, so the energy above the hull may be too low.", "Nearly all the compounds of Am from which the hull is built are copies of like elements' compounds, so a missing competing phase is likelier than usual.", "A partly filled 5f shell has several states in r²SCAN, and a calculation can end in one that is up to 0.1 eV per atom above the lowest, with another gap and another ranking of the magnetic orders. In our tests against measurement, r²SCAN bound trivalent americium too weakly, by about 0.8 eV for each Am atom, and tetravalent by 0.4. So it can make americium divalent where it really isn't.", "The ground state's moments on americium are the spins alone, without the orbital moments that spin–orbit coupling brings. In trivalent americium, the usual kind, the orbital moment cancels the spin, so americium may really have no moment.", "r²SCAN+U can choose the wrong magnetic order, or give one to a crystal that really has none.", "With a U, an order of the f orbitals can distort a crystal far more than it really does."], "caution": "The crystal's structure or ground state is in some doubt; see the notes after the results.", "structure": {"cell": {"a": 5.319, "b": 7.47, "c": 5.364}, "sites": [["Ce", "2a", 0, 0, 0], ["Al", "4d", 0, 0.2502, 0.4984], ["Am", "2b", 0, 0.5, 0.9948], ["O", "2a", 0, 0, 0.5522], ["O", "2b", 0, 0.5, 0.4439], ["O", "8e", 0.2492, 0.2784, 0.7493]], "relaxed_in": "r²SCAN+U (U = 1 eV on Ce)", "starting_structure": "a guess, made by putting other elements into another crystal's structure, with its cell estimated from like compounds, by learned potentials and a fit to DFT's volumes"}, "values": {"band_gap_eV": 1.91, "gap_type": "indirect", "valence_top_at": "Γ", "conduction_bottom_at": "zone-boundary point k = (0, 1, 0)", "least_direct_gap_eV": 1.98, "least_direct_gap_at": "zone-boundary point k = (0, 1, 0)", "band_gap_with_spin_orbit_eV": null, "sizes_of_the_largest_moments_within_atomic_spheres_μB": {"Am": 5.51, "Ce": 0.94}}, "ground_state": {"method": "r²SCAN+U", "program": "our DFT code", "energy_above_hull_meV_per_atom": 7, "band_gap_eV": 0.0, "band_gap_with_spin_orbit_eV": 0.0, "magnetic_order": "ferromagnetic"}, "notes_on_the_results": {"notes": ["Both edges belong to the majority spin.", "The structure was relaxed as a metal's, since r²SCAN+U leaves it no gap.", "The remaining notes are on the crystal's structure and ground state.", "The crystal's relaxation began in space group Cm with 10 atoms in the primitive cell, and ended within 0.03 Å of the higher symmetry of space group Imm2.", "An order of the f orbitals strains the crystal by up to 0.2% and shifts atoms by up to 0.02 Å, which is averaged out in the structure that is given.", "r²SCAN puts the filled 5f levels of americium too high and the empty ones too low, which can close a gap, and then makes its magnetic order unreliable. Such salts are usually insulators, so the real crystal may well have a gap.", "Spin–orbit coupling takes the ground state's density of states at the Fermi level from 0.27 to 0.18 per eV per atom."]}, "run_times": {"this_property": ["Our DFT code, HSE06 single point with band energies, 3 runs (10 atoms, 5×5×5 k-mesh, spin-polarised): from 7.7 min (bands at 7 k-points) to 12 min (bands at 11 k-points) on 16 vCPUs (Intel Xeon), summing to 29 min.", "Our DFT code, PBEsol+U single point, 2 runs (10 atoms, 3×3×3 k-mesh, spin-polarised): 24 to 80 s each on 4 vCPUs (Intel Xeon).", "Our DFT code, PBEsol+U search for the lowest filling of the orbitals (10 atoms, 3×3×3 k-mesh, spin-polarised, light settings): 59 s on 4 vCPUs (Intel Xeon).", "Together these used 7.8 vCPU-hours."]}}